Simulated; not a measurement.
{"film": "amorphous Si₂N₂O", "guest": "K", "charge": "+1", "method": "Plane-wave PAW DFT in our DFT code, at Γ, in fixed periodic cells with one added atom of the guest. Many starts were proposed by a learned potential, and r²SCAN found every structure here, with a cutoff of 330 eV, coarse grids and a held total spin. Energies are single points at those structures, with a free spin and the program's search for lower electronic states, in r²SCAN, r²SCAN+rVV10 and PBEsol at 570 eV, and in HSE06 and DD-PBE0 at 510 eV. (The cutoffs are smooth, and the program's warnings quote their upper ends, 10% higher.) Another method may prefer another site, spin or path than r²SCAN's. DD-PBE0 is PBE0 with 1/ε∞ of exact exchange, here 0.3. A full shell with a wide gap was tested for a magnetic state only in r²SCAN. There is no spin–orbit coupling, and no thermal or zero-point term. A cell's highest filled and lowest empty Kohn–Sham levels are given where they lie at the guest, shifted for its images, which can put them outside the gap.", "cells": "The film is modelled by 6 periodic cells, with no surface, which were chosen from 32 for a low energy, a wide gap and few dangling bonds. First the learned potential PET-MAD-S 1.6 quenched 1 from the melt at a median rate of about 60 K/ps, with springs to keep hot anions from pairing; learned NEP potentials quenched 5 from the melt at a median rate of about 4 K/ps and a chosen density, with springs against gas molecules, and the learned PET-MAD-S 1.6 annealed those. r²SCAN, in an earlier build of our DFT code, then aged each by keeping whichever of over 100 local disturbances lowered it, and r²SCAN+rVV10 relaxed it to zero stress. This record uses 3 of them.", "check_against_measurements": "This film and charge haven't been checked. In the method's main check, which it missed, singly charged ions' barriers in SiO₂ and As₂Se₃ were about a quarter too low. Six looser comparisons were from 56% too low to 31% too high, and four disputed or doubtful measurements were missed by factors of 2 to 9.", "known_errors": "Cells' barriers scatter by a median 21% of their mean. A missed chain leaves a barrier too high, and a missed site too low. Searched twice as hard from another seed, 11 barriers under 2.8 eV moved by a mean of 7% (37% at worst). Higher ones are usually too high: 11 moved by a mean of 12% (39% at worst), mostly downwards. The RPA, at r²SCAN's structures, differed from 113 full shells' barriers by a mean of 4%, and VASP's r²SCAN from 14 barriers by 1%. In cells four times as large, 9 barriers at charge +1 moved by a mean of 1.4%, and 3 other saddles weren't found again. Real films have rarer and deeper traps, and other defects, than a few small cells do.", "film_alone": {"atoms_in_a_cell": {"N": 44, "O": 22, "Si": 44}, "density_g_per_cm3": 2.84, "r²SCAN_permittivity_at_Γ_as_a_median_of_three_cells": {"static": 6.3, "optical": 3.3}, "gap_at_Γ_eV": {"r²SCAN": 3.74, "r²SCAN+rVV10": 3.68, "PBEsol": 3.19, "HSE06": 4.68, "DD-PBE0": 5.89}, "flaws_summed_over_these_cells": {"O with 3 bonds": 1, "Si with 5 bonds": 1, "N with 4 bonds": 1, "N with 2 bonds": 1}}, "definitions": "A cell's barrier is the highest top on the lowest chain of hops found that takes the guest from its lowest site to a site at least 10 Å away, and counts from the lowest site. The search, in r²SCAN, pulled the guest from the low sites in many directions, ran elastic bands between some of them, converged the saddles that mattered, and relaxed to both sides of each. The other methods were run only at the first site and r²SCAN's one or two highest tops, so they can miss their own highest. It's that atom's own barrier, with no field and no other defect. The charge is the whole cell's, and the barrier has no correction for its images. The film's strain energy is that of its atoms as they stand, with the guest taken away, over the untouched film. Its lasting change compares the last site with the first, each emptied and relaxed. Two of the film's atoms count as bonded up to 0.33 Å over their covalent radii's sum, unless both are Si, Ge, B or P and they share two or more N, O or C neighbours. A bond is listed as broken or made only if their distance also changes by over 0.5 Å, and a metal's contacts with metals, Si or Ge aren't listed.", "this_charge's_mean_energy_over_the_stablest_at_mid-gap_eV": {"r²SCAN": 0.0, "HSE06": 0.0}, "methods_spread_percent_of_r²SCAN's": 7, "methods_agree_on_the_cells'_order": true, "by_cell": {"cell 1": {"search": "18 paths that a learned potential proposed, 229 pulls and 5 bands met 43 sites and 45 converged saddles, in 9,738 force calls, of which the last 4,756 gained little or nothing.", "r²SCAN": {"lowest_site": {"film's_bonds_changed": "none", "neighbours_Å": "O 2.58, O 2.60, O 2.72, N 3.25, O 3.29, Si 3.36", "guest's_Bader_charge_e": 0.89, "cell's_moment_μB": 0, "film's_strain_energy_eV": 0.22, "atoms_within_3.6_Å_of_the_guest_xyz": "O -1.75 1.83 0.51; O 0.09 -1.61 -2.04; O -1.35 -1.93 1.36; N 3.05 0.64 -0.94; O 2.64 0.93 1.73; O 0.22 2.07 2.58; O -0.57 2.87 -1.61; Si -1.08 2.62 1.78; Si 2.84 1.75 0.37; N 1.68 2.94 -0.15; Si 1.40 -2.58 -1.78; N -2.62 -2.00 -1.11; N 1.31 -3.23 -0.21; N 1.07 -2.15 2.65; N 3.13 -1.55 0.77; Si -1.38 -2.23 -2.45"}, "highest_top": {"distance_from_the_lowest_site_Å": 9.5, "film's_bonds_changed_since_then": {"broken": {"Si–N": 3, "Si–O": 3}, "made": {"Si–N": 2, "Si–O": 3}}, "neighbours_Å": "N 2.20, N 2.46, O 2.57, N 2.66, N 2.66, O 2.80, N 3.24", "guest's_Bader_charge_e": 0.77, "cell's_moment_μB": 0, "highest_filled_level": {"over_the_film's_valence_edge_eV": -0.4, "share_on_the_guest": 0.02}, "lowest_empty_level": {"over_the_film's_valence_edge_eV": 2.15, "share_on_the_guest": 0.0}, "film's_strain_energy_eV": 3.87, "atoms_within_3.6_Å_of_the_guest_xyz": "N 0.07 -0.05 -2.20; N -0.77 0.50 2.28; O 1.69 -0.68 1.81; N 0.98 -2.47 -0.17; N -2.61 0.49 -0.20; Si -2.16 0.95 1.40; Si 0.93 0.70 2.50; O -0.94 2.20 -1.46; Si 2.15 -1.74 0.70; Si 0.16 1.54 -2.52; N -1.42 -2.55 1.39; Si -2.46 1.61 -1.52; N 1.66 2.13 1.97; Si -0.46 -3.39 0.31; O -2.05 2.54 1.19; Si 0.79 -0.77 -3.41"}, "hops": [{"top_eV": 3.65, "neighbours_at_the_top_Å": "O 2.32, N 2.43, O 2.46, N 2.81, N 2.84, Si 2.87, N 2.92, O 3.01, N 3.15", "next_site_eV": 1.94, "neighbours_there_Å": "O 2.34, N 2.46, O 2.46, N 2.65, O 2.77, O 2.78, O 3.15", "guest_moves_Å": 7.4, "film's_largest_move_Å": 0.4, "lesser_sites_passed": 1}, {"top_eV": 3.38, "neighbours_at_the_top_Å": "O 2.18, O 2.33, N 2.58, Si 2.61, N 2.68, O 2.78, N 2.86, N 2.90, N 3.07, O 3.10", "next_site_eV": 1.43, "neighbours_there_Å": "O 2.49, O 2.53, N 2.62, O 2.73, N 2.77, O 2.90, N 3.01, N 3.16, N 3.27", "guest_moves_Å": 3.8, "film's_largest_move_Å": 0.4}, {"top_eV": 5.19, "neighbours_at_the_top_Å": "O 2.26, N 2.34, O 2.35, O 2.35, Si 2.65, N 2.73, O 2.80", "next_site_eV": 0.21, "neighbours_there_Å": "O 2.62, O 2.63, O 2.63, N 2.82, N 2.86, O 2.97, O 3.00, N 3.12, N 3.27, N 3.29", "guest_moves_Å": 5.2, "film's_largest_move_Å": 0.2}, {"top_eV": 1.84, "neighbours_at_the_top_Å": "O 2.61, O 2.66, N 2.80, O 2.80, N 2.84, O 2.95, O 2.97, N 3.09, N 3.18", "next_site_eV": 1.1, "neighbours_there_Å": "O 2.63, O 2.65, O 2.67, N 2.82, N 2.84, O 2.94, O 3.05, N 3.14, N 3.24", "guest_moves_Å": 0.0, "film's_largest_move_Å": 1.0}, {"top_eV": 2.64, "neighbours_at_the_top_Å": "O 2.61, O 2.62, O 2.70, N 2.78, N 2.88, O 2.95, O 2.97, N 3.21, N 3.30", "next_site_eV": 0.97, "neighbours_there_Å": "O 2.64, O 2.64, O 2.68, N 2.80, O 2.86, N 2.88, O 2.92, N 3.24, N 3.24", "guest_moves_Å": 0.1, "film's_largest_move_Å": 1.7}, {"neighbours_at_the_top_Å": "N 2.20, N 2.46, O 2.57, N 2.66, N 2.66, O 2.80, N 3.24", "next_site_eV": 3.66, "neighbours_there_Å": "N 2.41, N 2.46, N 2.62, N 2.65, N 2.71, N 2.75, Si 2.77, Si 2.82, O 2.83, O 2.91, N 3.10", "guest_moves_Å": 5.5, "film's_largest_move_Å": 0.4}], "film's_bonds_changed_at_the_end": {"broken": {"Si–N": 2, "Si–O": 3}, "made": {"Si–N": 2, "Si–O": 3}}, "lasting_change_in_the_film_eV": 0.75}}, "cell 2": {"search": "4 paths that a learned potential proposed, 411 pulls (28 of them drawing together atoms of the film that had lost a bond) and 15 bands met 44 sites and 27 converged saddles, in 10,496 force calls, of which the last 7,270 gained little or nothing.", "r²SCAN": {"lowest_site": {"film's_bonds_changed": {"broken": {"Si–O": 2}, "made": {"Si–O": 1}}, "neighbours_Å": "O 2.60, N 2.69, N 2.86, O 2.91, O 3.03, N 3.22, N 3.31", "guest's_Bader_charge_e": 0.87, "cell's_moment_μB": 0, "film's_strain_energy_eV": -0.01, "atoms_within_3.6_Å_of_the_guest_xyz": "O 0.49 -2.14 1.39; N -1.43 2.28 0.00; N 2.32 0.91 -1.41; O 1.90 2.01 0.93; O 0.59 0.06 -2.97; N -3.09 -0.12 -0.89; N 2.99 -1.42 -0.02; Si 2.18 -2.14 1.30; Si -2.94 1.53 -0.48; Si 2.94 -0.73 -1.54; N 0.04 2.14 2.66; O 0.47 -2.78 -1.95; Si -1.15 2.84 1.62; Si 0.67 -1.60 -3.15"}, "highest_top": {"distance_from_the_lowest_site_Å": 10.1, "film's_bonds_changed_since_then": {"broken": {"Si–N": 2, "Si–O": 2}, "made": {"Si–N": 2, "Si–O": 2}}, "neighbours_Å": "O 2.23, O 2.28, N 2.48, N 2.53, N 2.57, N 2.59, Si 2.67, O 3.06", "guest's_Bader_charge_e": 0.77, "cell's_moment_μB": 0, "film's_strain_energy_eV": 1.9, "atoms_within_3.6_Å_of_the_guest_xyz": "O 0.37 1.87 -1.16; O 0.54 -2.21 0.00; N -0.76 1.50 1.83; N 1.84 -0.29 -1.71; N -0.61 -1.10 2.24; N -2.50 0.57 0.39; Si -1.81 0.12 1.96; Si 0.91 0.99 -2.44; Si 1.53 -1.97 -1.26; Si -1.93 2.20 0.81; O 2.42 -1.13 1.49; Si 1.20 -1.12 2.60; N -0.60 0.54 -3.17; Si -0.73 -3.22 -0.04; N -1.74 -2.77 -1.31; Si 0.42 1.76 3.04"}, "hops": [{"top_eV": 3.65, "neighbours_at_the_top_Å": "O 2.29, N 2.37, O 2.42, O 2.47, N 2.51, Si 2.73, O 3.22, N 3.23", "next_site_eV": 2.33, "neighbours_there_Å": "O 2.44, O 2.44, N 2.49, N 2.65, N 2.66, O 2.69, O 2.77, N 3.05", "guest_moves_Å": 8.1, "film's_largest_move_Å": 0.2, "lesser_sites_passed": 2}, {"top_eV": 3.49, "neighbours_at_the_top_Å": "O 2.42, O 2.44, N 2.49, N 2.66, N 2.67, O 2.70, O 2.83, N 3.08", "next_site_eV": 2.91, "neighbours_there_Å": "O 2.44, N 2.44, O 2.45, N 2.63, N 2.64, Si 2.68, O 2.70, N 3.06, O 3.18", "guest_moves_Å": 0.1, "film's_largest_move_Å": 1.4, "lesser_sites_passed": 1}, {"top_eV": 4.3, "neighbours_at_the_top_Å": "O 2.41, N 2.49, O 2.54, N 2.56, O 2.58, N 2.75, O 2.96, N 3.02, N 3.26", "next_site_eV": 2.55, "neighbours_there_Å": "O 2.36, N 2.51, O 2.54, O 2.55, N 2.58, N 2.78, O 2.88, N 3.02, N 3.27", "guest_moves_Å": 0.4, "film's_largest_move_Å": 1.3}, {"neighbours_at_the_top_Å": "O 2.23, O 2.28, N 2.48, N 2.53, N 2.57, N 2.59, Si 2.67, O 3.06", "next_site_eV": 3.71, "neighbours_there_Å": "O 2.39, N 2.42, N 2.48, O 2.54, N 2.57, O 2.68, Si 2.76, N 2.96, N 3.33", "guest_moves_Å": 3.3, "film's_largest_move_Å": 0.4}], "film's_bonds_changed_at_the_end": {"broken": {"Si–N": 2, "Si–O": 2}, "made": {"Si–N": 2, "Si–O": 2}}, "lasting_change_in_the_film_eV": 0.64}}, "cell 3": {"search": "20 paths that a learned potential proposed, 361 pulls and 9 bands met 62 sites and 56 converged saddles, in 11,992 force calls, of which the last 4,673 gained little or nothing.", "r²SCAN": {"lowest_site": {"film's_bonds_changed": "none", "neighbours_Å": "N 2.72, O 2.75, N 2.82, O 2.89, O 3.07, N 3.16, N 3.26", "guest's_Bader_charge_e": 0.86, "cell's_moment_μB": 0, "film's_strain_energy_eV": 0.24, "atoms_within_3.6_Å_of_the_guest_xyz": "N -0.76 2.61 0.14; O 2.51 -1.07 0.37; N -1.22 -2.50 0.42; O 1.61 -1.63 -1.76; O -0.86 -1.86 -2.29; N 2.61 1.05 -1.42; Si -1.87 -2.39 -1.13; Si 2.15 -0.25 -2.43; N -0.28 -1.14 3.04; Si -1.29 -2.27 2.17; N -1.71 1.50 2.60; Si -0.88 2.79 1.91; N 2.06 0.40 2.82; Si 2.53 -2.37 -0.59; Si -2.40 2.58 -0.58"}, "highest_top": {"distance_from_the_lowest_site_Å": 8.2, "film's_bonds_changed_since_then": "none", "neighbours_Å": "O 2.15, N 2.32, N 2.41, N 2.52, Si 2.52, N 2.87, O 2.93", "guest's_Bader_charge_e": 0.74, "cell's_moment_μB": 0, "film's_strain_energy_eV": 2.2, "atoms_within_3.6_Å_of_the_guest_xyz": "O 1.18 1.60 -0.81; N -1.46 -1.76 0.37; N 0.90 -1.65 -1.50; N -1.23 0.92 1.99; Si -2.18 -0.35 1.22; Si 2.21 1.38 0.50; N -2.69 0.81 0.06; Si -0.41 -2.67 -0.78; N 2.85 -0.21 0.28; O 0.09 -1.06 2.73; N 1.50 1.37 2.22; Si 0.12 0.58 3.00; Si 0.67 1.89 -2.35; Si -2.02 2.14 1.00; Si 2.55 -1.65 -0.77; N -1.07 1.89 -2.39; Si 0.87 -1.00 -3.22"}, "hops": [{"top_eV": 3.18, "neighbours_at_the_top_Å": "N 2.67, O 2.73, N 2.81, N 2.97, N 3.25, O 3.27", "next_site_eV": 1.46, "neighbours_there_Å": "N 2.71, O 2.77, N 2.89, O 3.00, N 3.04, N 3.08, N 3.18", "guest_moves_Å": 0.4, "film's_largest_move_Å": 1.8, "lesser_sites_passed": 2}, {"top_eV": 4.43, "neighbours_at_the_top_Å": "O 2.38, N 2.62, N 2.62, N 2.64, O 2.77, O 2.78, Si 2.80, N 2.91, O 2.96", "next_site_eV": 2.85, "neighbours_there_Å": "O 2.37, N 2.60, N 2.60, N 2.62, O 2.67, O 2.77, Si 2.77, O 2.88, N 2.91", "guest_moves_Å": 5.7, "film's_largest_move_Å": 1.2, "lesser_sites_passed": 2}, {"top_eV": 4.28, "neighbours_at_the_top_Å": "O 2.36, N 2.56, N 2.63, N 2.69, O 2.72, O 2.72, O 2.97, N 3.01", "next_site_eV": 1.28, "neighbours_there_Å": "O 2.43, N 2.57, N 2.65, N 2.73, O 2.75, O 2.80, Si 2.83, O 2.86, N 2.92, N 3.10", "guest_moves_Å": 0.4, "film's_largest_move_Å": 1.3, "lesser_sites_passed": 1}, {"top_eV": 4.12, "top_is": "a site with next to no barrier beside it", "neighbours_at_the_top_Å": "O 2.28, O 2.42, O 2.45, N 2.45, O 2.64, O 2.71, Si 2.82, N 2.85", "next_site_eV": 0.84, "neighbours_there_Å": "O 2.45, O 2.47, O 2.54, N 2.61, N 2.73, N 2.87, N 2.97, O 3.16, O 3.26", "guest_moves_Å": 5.8, "film's_largest_move_Å": 0.2, "lesser_sites_passed": 1}, {"top_eV": 4.87, "neighbours_at_the_top_Å": "O 2.28, O 2.36, O 2.39, N 2.45, N 2.54, N 2.67, Si 2.77, N 2.82", "next_site_eV": 3.3, "neighbours_there_Å": "O 2.27, O 2.32, O 2.41, N 2.42, N 2.65, N 2.73, N 2.81, Si 2.87", "guest_moves_Å": 5.4, "film's_largest_move_Å": 0.5, "lesser_sites_passed": 2}, {"neighbours_at_the_top_Å": "O 2.15, N 2.32, N 2.41, N 2.52, Si 2.52, N 2.87, O 2.93", "next_site_eV": 0.0, "neighbours_there_Å": "N 2.72, O 2.75, N 2.82, O 2.89, O 3.07, N 3.16, N 3.26", "guest_moves_Å": 6.0, "film's_largest_move_Å": 0.4}], "film's_bonds_changed_at_the_end": "none", "lasting_change_in_the_film_eV": 0.0}}}, "doubts": ["Some of these results are doubtful; see the notes after them."], "notes_on_the_results": {"doubts": ["At the lowest site in cell 2, the guest binds to or undoes a flaw of the cell's own (O with 3 bonds), which may hold some of the charge, and may be rarer in a real film.", "In cell 3 a clearly lower chain goes 9.5 Å, so the barrier depends much on the distance that is asked."]}, "run_times": ["further relaxations at one charge, in r²SCAN at the searches' cutoff, in our DFT code, 3 runs (111 atoms): 691 to 958 s each on 8 vCPUs (Intel Xeon).", "a stretch of the search for hops, in r²SCAN at the searches' cutoff, in our DFT code, 5 runs (111 atoms): 672 to 7,432 s each on 8 vCPUs (AMD EPYC, Intel Xeon).", "searches for saddles and their ends with a learned potential, and not DFT, 6 runs (111 atoms): 203 to 682 s each on one shared H100.", "saddles from proposed paths, in r²SCAN at the searches' cutoff, in our DFT code, 3 runs (111 atoms): 862 to 4,832 s each on 8 vCPUs (AMD EPYC, Intel Xeon).", "a stretch of the search for hops, in r²SCAN at the searches' cutoff, in our DFT code, 5 runs (111 atoms): 1,082 to 7,457 s each on 16 vCPUs (AMD EPYC, AMD EPYC 9755, Intel Xeon).", "single points in r²SCAN, with the search for lower states, in our DFT code, 11 runs (110 to 111 atoms): 82 to 638 s each on 8 vCPUs (AMD EPYC, Intel Xeon).", "single points in r²SCAN, then r²SCAN+rVV10, then PBEsol, with the search for lower states, in our DFT code, 7 runs (111 atoms): 55 to 212 s each on 8 vCPUs (AMD EPYC, Intel Xeon).", "single points in HSE06, then DD-PBE0, with the search for lower states, in our DFT code (111 atoms): 13 s on one H100.", "single points in HSE06, then DD-PBE0, with the search for lower states, in our DFT code, 6 runs (111 atoms): 93 to 371 s each on 16 vCPUs (AMD EPYC, AMD EPYC 9755, Intel Xeon).", "relaxations of the film with the guest taken out, in r²SCAN at the searches' cutoff, in our DFT code, 3 runs (110 atoms): 209 to 351 s each on 4 vCPUs (Intel Xeon).", "single point with r²SCAN, then the RPA, in our DFT code, 2 runs (111 atoms): 33 s each on one H100.", "bands that could complete a lower chain, in r²SCAN at the searches' cutoff, in our DFT code (111 atoms): 33 s on one H100."]}